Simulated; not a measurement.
{"formula": "Na2Li5Sn4", "space_group": "R-3m", "property": "optical response and colour of a metal", "method": {"name": "r²SCAN", "program": "dft", "known_error": "In our tests on 21 metals, its reflectance near 633 nm missed the measured one by 4 percentage points in the median, but by 19 to 28 in copper, TiN and AuAl₂, and in an earlier test by 38 in VN."}, "notes": ["The spectrum is that of independent particles, without local fields or spin–orbit coupling. The free electrons' damping isn't calculated, but taken as 0.1 eV. The transitions between bands are smeared by 0.1 eV, and their lifetimes, which would smooth peaks and dips, are left out.", "A reflectance is a flat surface's at normal incidence, and the colour is that of its mirror reflection in daylight. They and ε are means over polarisations. The film is free-standing and has that mean ε, and the sunlight is AM1.5G. The sphere is far smaller than the wavelength, and a value for a range is a mean over photon energy. The dip is the lowest clear local minimum from 390 to 750 nm, and its place is only rough.", "The lowest plasmon is taken as the first energy at which ε₁ rises through zero with an ε₂ under 2, or under 5 if that zero is sharp. The strongest peak of energy loss can lie far higher. Over 8 eV ε₁ often grazes zero, so the plasmon can be many eV wide, and another zero could have counted. Its energy hasn't been tested against measurement."], "values": {"unscreened_plasma_energy_of_free_electrons_eV": 2.89, "least_unscreened_plasma_energy_over_polarisations_eV": 0.78, "polarisation_of_plasmon_and_onset": "across c", "lowest_plasmon_eV": 11.49, "interband_onset_eV": null, "reflectance_percent": {"450 nm": 42, "550 nm": 37, "633 nm": 35, "650 nm": 36}, "permittivity_at_633_nm": {"ε1": 4.9, "ε2": 12}, "dip_in_reflectance": {"wavelength_nm": 620, "reflectance_percent": 34}, "interband_ε2": {"0.5 eV": 12, "0.75 eV": 15, "1 eV": 20, "1.25 eV": 12, "1.5 eV": 10, "2 eV": 12, "3 eV": 14, "5 eV": 4.2}, "colour_CIELAB": {"L*": 67, "a*": 2, "b*": -7, "C*": 7}, "sunlight_absorbed_by_an_opaque_piece_percent": 54, "daylight_through_a_10_nm_film_percent": 35, "width_of_hyperbolic_range_eV": 0.14, "absorption_of_a_small_sphere_in_water_um2_per_um3": {"400 to 700 nm": 13, "700 to 1350 nm": 9.9}, "mean_interband_ε2_from_800_to_2500_nm": 14}, "structure": {"cell": {"a": 4.922, "c": 73.058}, "sites": [["Na", "6c", 0, 0, 0.0462], ["Na", "6c", 0, 0, 0.244], ["Li", "6c", 0, 0, 0.2018], ["Li", "6c", 0, 0, 0.2852], ["Li", "6c", 0, 0, 0.323], ["Li", "6c", 0, 0, 0.4399], ["Li", "6c", 0, 0, 0.477], ["Sn", "6c", 0, 0, 0.1198], ["Sn", "6c", 0, 0, 0.1593], ["Sn", "6c", 0, 0, 0.3616], ["Sn", "6c", 0, 0, 0.3996]], "relaxed_in": "r²SCAN", "starting_structure": "a calculated one from the Materials Project"}, "ground_state": {"method": "r²SCAN", "program": "dft", "energy_above_hull_meV_per_atom": 88, "magnetic_order": "none"}, "notes_on_the_results": {"notes": ["The free electrons' plasma energy is 2.89 eV (3.5 across c and 0.8 along c). The plasmon is given for light polarised across c, where the crystal conducts best. That polarisation's ε₁ first rises through zero at 1.67 eV, but with an ε₂ of 7.1 that is too damped to count as a plasmon. The lowest zero that is sharp, or has little loss, is the plasmon at 11.49 eV.", "Up to 8 eV, the mean ε₂ of the transitions between bands has local peaks of 21 at 0.9 eV and 16 at 3.4 eV. For light polarised across c, the ε₂ of the transitions between bands is already over 1 at 0.3 eV, the lowest energy that is looked at, so no onset is given. A clear window, in which it stays under 1 just above the plasmon, is looked for only where the plasmon lies under 5 eV.", "At 633 nm, by axis, ε is 2.7 + 5.5i across c and 9.3 + 25i along c. Depending on the polarisation, it reflects 26% across c and 53% along c, a contrast of 28 points by the unrounded values.", "Between 0.5 and 5 eV, a small sphere of it in water absorbs with its most prominent peak at 1.76 eV, where its cross-section for each volume is 15 μm² per μm³ and ε is 0.64 + 6.5i for the polarisation that absorbs most. By 5 eV that cross-section has risen further, to 117. The sphere's plasmon needs ε₁ near −3.5 and a small ε₂.", "From 0.50 eV to 0.64 eV the crystal is hyperbolic: ε₁ is negative for one polarisation and positive for another, and in both larger in size than ε₂. The loss matters least at 0.53 eV, where ε is −33 + 19i across c and 16 + 8.8i along c. Its lower end is set by the positive ε₁, and just beyond it ε is 13 + 13i along c. Its upper end is set by the negative ε₁, and just beyond it ε is −14 + 15i across c."]}, "run_times": {"this_property": ["r²SCAN single point with independent-particle optics (22 atoms, 169 k-points, 234 bands, k·p interpolation between the k-points): 59 s on 16 vCPUs (AMD EPYC)."]}}